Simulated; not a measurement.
{"formula": "Tl2Sr3I8", "space_group": "C2/m", "property": "refractive index and optical absorption", "method": {"name": "r²SCAN with spin–orbit coupling, by independent particles, with the shift that would give HSE06's gap without the coupling, and without excitons, local fields or phonons", "program": "dft", "known_error": "In our tests it missed 15 measured gaps of compounds of Tl, Pb or Bi by 0.4 eV on average, mostly too low, and eight refractive indices were 4% too high."}, "notes": ["Each transition is smeared by 0.1 eV, which limits how well an onset is placed.", "In our tests on five halides of Tl or Pb, HSE06's gap with the coupling was 0.4 to 1.0 eV narrower than the measured one.", "The remaining notes are on the crystal's structure and ground state.", "Without spin–orbit coupling, the gap in r²SCAN+rVV10 of a halide of Tl or Pb is typically about 10% too narrow.", "With spin–orbit coupling a gap in r²SCAN+rVV10 is usually too narrow, so it needn't be nearer the real one than the gap without."], "values": {"refractive_index_at_long_wavelengths": 1.95, "electronic_permittivity": 3.8, "refractive_index_at_589_nm": 2.03, "refractive_index_at_589_nm_by_polarisation": {"nearly perpendicular to the ab plane": 2.01, "along b": 2.02, "at 5° from a": 2.07}, "birefringence_at_long_wavelengths": 0.047, "birefringence_at_589_nm": 0.06, "abbe_number": 16, "onset_of_direct_absorption_at_1_per_μm_eV": 3.83, "onset_above_band_gap_eV": 0.04, "onset_of_direct_absorption_at_10_per_μm_eV": 4.03, "direct_absorption_at_589_nm_per_μm": 0, "efficiency_of_an_ideal_solar_cell_0.5_μm_thick_by_direct_absorption_percent": 0.2}, "structure": {"cell": {"a": 17.141, "b": 9.405, "c": 8.138, "beta": 108.31}, "sites": [["Tl", "4i", 0.2606, 0, 0.8394], ["Sr", "2a", 0, 0, 0], ["Sr", "4h", 0, 0.2598, 0.5], ["I", "4i", 0.112, 0, 0.4103], ["I", "4i", 0.379, 0, 0.5659], ["I", "8j", 0.1146, 0.2414, 0.9053]], "relaxed_in": "r²SCAN+rVV10", "starting_structure": "a calculated one from the Alexandria database"}, "ground_state": {"method": "r²SCAN+rVV10", "program": "dft", "energy_above_hull_meV_per_atom": 56, "magnetic_order": "none"}, "notes_on_the_results": {"notes": ["Every transition is moved up by 0.35 eV, which without the coupling would make the least direct gap 4.47 eV, as in HSE06. The coupling narrows r²SCAN's least direct gap by 0.64 eV, to 3.48 eV, which the shift makes 3.83 eV. It narrows r²SCAN's band gap by 0.57 eV, and the same change turns the 4.37 eV in HSE06 into 3.80 eV.", "The polarisations' onsets lie close together: their spread, from where one reaches 1 per μm to where all do, is 0.03 eV.", "Up to 11 eV, the mean ε₂, smoothed by 0.1 eV, has a peak of 4.8 at 5.5 eV.", "Without the coupling, by the same functional and shift, absorption would reach 1 per μm at 4.51 eV, which is 0.14 eV above its band gap of 4.37 eV; the spread between polarisations would be 0.13 eV; the index at 589 nm would be 2.00; the Abbe number would be 18.4; a film's efficiency would be 0.0%."]}, "run_times": {"this_property": ["r²SCAN single point (13 atoms, 24 k-points): 23 s on 4 vCPUs (Intel Xeon).", "r²SCAN single point (13 atoms, 72 k-points): 11 s on 16 vCPUs (Intel Xeon).", "r²SCAN single point with band energies, 2 runs (13 atoms, 24 k-points): 25 s (bands at 45 k-points) and 34 s (bands at 60 k-points) on 16 vCPUs (Intel Xeon).", "r²SCAN single point with band energies (13 atoms, 24 k-points, bands at 15 k-points): 40 s on 4 vCPUs (Intel Xeon).", "HSE06 single point with band energies (13 atoms, 8 k-points, bands at 5 k-points): 64 s on 16 vCPUs (Intel Xeon).", "r²SCAN+SOC single point with band energies (13 atoms, 24 k-points, with a search for the band edges over many further k-points): 42 s on 16 vCPUs (Intel Xeon).", "r²SCAN+SOC single point with independent-particle optics (13 atoms, 48 k-points, 384-point k-mesh for the optics, 424 bands): 17 min on 16 vCPUs (Intel Xeon).", "r²SCAN single point with independent-particle optics (13 atoms, 48 k-points, 384-point k-mesh for the optics, 212 bands): 1.8 min on 16 vCPUs (Intel Xeon).", "r²SCAN single point with independent-particle optics (13 atoms, 30 k-points, 212 bands, k·p interpolation between the k-points): 3.9 min on 4 vCPUs (Intel Xeon).", "Together these used 6.0 vCPU-hours."]}}